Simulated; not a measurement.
{"formula": "ZnSe", "space_group": "F-43m", "property": "a dopant's or impurity's charge states, levels and formation energy", "of": {"defect": "Rh on Zn's site"}, "series": ["Guests on Zn's site in ZnSe (F-43m)", "Rh on Zn's site in different crystals"], "results": {"r²SCAN": {"method": {"name": "r²SCAN supercell at one k-point, searched from several starting structures in PBEsol, corrected for its size, and set against HSE06's band edges, with the energies of the states that are stable or nearly so from a larger supercell of 128 atoms", "program": "VASP 6.6.1 for the supercells and the alignment of the band edges, and our DFT code for the host's permittivities, gap in HSE06 and competing phases, with our own scripts for the search, the relaxations and the size correction", "known_error": "As it's run here, against 33 measured levels of 4d and 5d metals on a site (21 in Si or Ge), this method was 0.18 eV off on average, or 14% of the gap (35% at worst), and mostly too high, where guessing mid-gap is 26% off. Any that it didn't find in the gap (5) count as at its edge. That passed our mark. The tests of the method as it's run here weren't blind: the calculation, and our rules for which values count, were refined after results on those cases had been seen, though nothing was fitted to them. Formation energies were checked only for 8 interstitial 3d metals in Si, and were 0.43 eV (16%) from measured ones on average, and mostly too low.", "formation_energies": "They are VASP's, all lowered by 0.01 eV, which is our DFT code's difference from it on single points at a charge of 0, each with its own elements. That is because VASP's PAW files here are lighter."}, "values": {"host_band_gap_in_HSE06_eV": 2.42, "stable_charges": [2, 1, 0, -1], "transition_levels": [{"charges": "+2/+1", "above_valence_band_eV": 0.11, "below_conduction_band_eV": 2.31}, {"charges": "+1/0", "above_valence_band_eV": 0.52, "below_conduction_band_eV": 1.9}, {"charges": "0/-1", "above_valence_band_eV": 1.92, "below_conduction_band_eV": 0.5}], "formation_energy_with_fermi_level_at_valence_band_top_eV": {"+3": 1.39, "+2": 0.97, "+1": 1.07, "0": 1.59, "-1": 3.51, "-2": 6.28}, "formation_energy_with_fermi_level_in_mid_gap_eV": 1.59, "growth_for_these_energies": {"favours_the_defect": "most", "chemical_potentials_from_elements_at_0_K_eV": {"Rh": -0.02, "Zn": -0.85}, "in_equilibrium_with": ["solid RhZn from the Materials Project", "solid Rh₃Se₄ (structure by analogy)"]}, "unpaired_electrons": {"+2": 1, "+1": 2, "0": 3, "-1": 2}, "capture_of_a_carrier": {"charge_before": 1, "captures": "electron", "zero_phonon_line_eV": 1.9, "relaxation_energy_eV": 0.2, "mean_phonon_energy_meV": 24, "huang_rhys_factor": 8.5, "classical_barrier_to_nonradiative_capture_eV": 3.63, "emission_peak_if_radiative_eV": 1.7, "emission_width_at_300_K_eV": 0.25}}, "bader_charges": {"method": "Bader's partition of r²SCAN's density in our DFT code, on VASP's structures and spins, in units of e. They are usually much smaller than formal charges.", "by_the_cell's_charge": {"+2": {"guest": 0.41, "atom_that_it_replaces": 0.84, "nearest_neighbours": [{"element": "Se", "count": 4, "mean_charge": -0.55, "in_the_perfect_crystal": -0.84}]}, "+1": {"guest": 0.42, "atom_that_it_replaces": 0.84, "nearest_neighbours": [{"element": "Se", "count": 4, "mean_charge": -0.65, "in_the_perfect_crystal": -0.84}]}, "0": {"guest": 0.43, "atom_that_it_replaces": 0.84, "nearest_neighbours": [{"element": "Se", "count": 4, "mean_charge": -0.74, "in_the_perfect_crystal": -0.84}]}, "−1": {"guest": 0.22, "atom_that_it_replaces": 0.84, "nearest_neighbours": [{"element": "Se", "count": 4, "mean_charge": -0.78, "in_the_perfect_crystal": -0.84}]}}}, "second_code": {"method": "Our DFT code repeated the stable states in r²SCAN as single points on VASP's structures and spins, with its own PAW files and its own energies of the elements. It then searched each for a lower electronic state, with the spin free and the atoms held. The structures, the band edges, any change in a larger supercell and any hydrogen-like estimate are taken from the first calculation, so those aren't checked.", "levels_above_valence_band": {"(+2/+1)": {"VASP_eV": 0.11, "dft_eV": 0.1, "difference_as_percent_of_the_gap": -0.1}, "(+1/0)": {"VASP_eV": 0.52, "dft_eV": 0.51, "difference_as_percent_of_the_gap": -0.3}, "(0/−1)": {"VASP_eV": 1.92, "dft_eV": 1.9, "difference_as_percent_of_the_gap": -0.5}}, "formation_energy_from_the_elements_in_mid_gap": {"VASP_eV": 2.44, "dft_eV": 2.43, "difference_as_percent": -0.5}, "search_by_charge": {"+2": "It found no state more than 0.05 eV lower.", "+1": "It found no state more than 0.05 eV lower.", "0": "It found no state more than 0.05 eV lower.", "−1": "It found no state more than 0.05 eV lower."}}}, "HSE06": {"method": {"name": "HSE06 supercell at one k-point, with the atoms relaxed from where r²SCAN left them after a search in PBEsol, and corrected for its size, with r²SCAN's changes of energy in a larger supercell of 128 atoms", "program": "Our DFT code, after the semilocal runs in VASP 6.6.1, with our own scripts for the search, the relaxations and the size correction", "known_error": "As it's run here, against 33 measured levels of 4d and 5d metals on a site (21 in Si or Ge), this method was 0.12 eV off on average, or 10% of the gap (32% at worst), and mostly too high, where guessing mid-gap is 26% off. Any that it didn't find in the gap (6) count as at its edge. That passed our mark. The tests of the method as it's run here weren't blind: the calculation, and our rules for which values count, were refined after results on those cases had been seen, though nothing was fitted to them."}, "values": {"host_band_gap_eV": 2.42, "stable_charges": [1, 0, -1], "transition_levels": [{"charges": "+1/0", "above_valence_band_eV": 0.27, "below_conduction_band_eV": 2.15}, {"charges": "0/-1", "above_valence_band_eV": 1.85, "below_conduction_band_eV": 0.57}], "capture_of_a_carrier": {"charge_before": -1, "captures": "hole", "zero_phonon_line_eV": 1.85, "relaxation_energy_eV": 0.4, "mean_phonon_energy_meV": 17, "huang_rhys_factor": 23.0, "classical_barrier_to_nonradiative_capture_eV": 1.33, "emission_peak_if_radiative_eV": 1.46, "emission_width_at_300_K_eV": 0.34}}}, "DD-RSH-CAM": {"method": {"name": "DD-RSH-CAM supercell at one k-point, with the atoms relaxed from where r²SCAN left them after a search in PBEsol, and corrected for its size, with r²SCAN's changes of energy in a larger supercell of 128 atoms", "program": "Our DFT code, after the semilocal runs in VASP 6.6.1, with our own scripts for the search, the relaxations and the size correction", "known_error": "As it's run here, against 31 measured levels of 4d and 5d metals on a site (21 in Si or Ge), this method was 0.17 eV off on average, or 13% of the gap (32% at worst), and mostly too high, where guessing mid-gap is 25% off. Any that it didn't find in the gap (6) count as at its edge. That passed our mark. It gave no value for 2 more. The tests of the method as it's run here weren't blind: the calculation, and our rules for which values count, were refined after results on those cases had been seen, though nothing was fitted to them."}, "values": {"host_band_gap_eV": 3.08, "stable_charges": [1, 0, -1], "transition_levels": [{"charges": "+1/0", "above_valence_band_eV": 0.28, "below_conduction_band_eV": 2.8}, {"charges": "0/-1", "above_valence_band_eV": 2.22, "below_conduction_band_eV": 0.86}], "capture_of_a_carrier": {"charge_before": -1, "captures": "hole", "zero_phonon_line_eV": 2.22, "relaxation_energy_eV": 0.4, "mean_phonon_energy_meV": 18, "huang_rhys_factor": 21.9, "classical_barrier_to_nonradiative_capture_eV": 2.12, "emission_peak_if_radiative_eV": 1.83, "emission_width_at_300_K_eV": 0.34}}}}, "agreement": "The functionals r²SCAN, HSE06 and DD-RSH-CAM agree that this defect can turn positive (a donor level) or negative (an acceptor level), but not on its charges: in r²SCAN it is stable at a charge of +2, +1, 0 and −1; in HSE06 and DD-RSH-CAM at +1, 0 and −1. A level counts here however deep it is, and needn't dope the crystal. Of the levels that can be compared, (+1/0) differs most: r²SCAN, HSE06 and DD-RSH-CAM put it 21%, 11% and 9% of the way up their gaps, and differ by 12% of the gap. These results aren't independent: the hybrids start from r²SCAN's structures and spins, or from each other's, and try no other charge, and r²SCAN takes HSE06's band edges.", "formation_energy_from_the_elements_in_mid_gap": {"about": "The guest comes from its element at 0 K, and any atom that it replaces returns to its own, so no compound limits their chemical potentials. The Fermi level is in the middle of HSE06's gap, and each method has its own lowest charge there. The elements have r²SCAN's structures and magnetic orders in each method, but for weak moments and moves worth under 0.05 eV, and any change that r²SCAN found in a larger supercell is added in each. Unless it's noted otherwise, the r²SCAN and rev-vdW-DF2 values are VASP's, shifted by our DFT code's difference from it on single points in r²SCAN. The HSE06 value comes from the same code and supercells as its levels, with no dispersion forces. The rev-vdW-DF2 value comes from single points in VASP on r²SCAN's structures and spins, at each charge within 0.5 eV of the lowest in r²SCAN. HSE06's and rev-vdW-DF2's formation energies haven't been checked against measurements. HSE06's value rests on elemental Rh, and a hybrid is poorly suited to a metal with partly filled d bands.", "r²SCAN": {"program": "VASP, shifted towards our DFT code", "charge": 0, "energy_eV": 2.43}, "HSE06": {"program": "our DFT code", "charge": 0, "energy_eV": 2.01, "by_charge_with_fermi_level_at_valence_band_top_eV": {"+1": 1.73, "0": 2.01, "−1": 3.86}}, "rev-vdW-DF2": {"program": "VASP, shifted towards our DFT code", "charge": 0, "energy_eV": 2.73}, "agreement": {"on_the_sign": "they agree", "spread_eV": 0.72, "spread_as_percent_of_the_mean_size": 30}}, "explaining_quantities": {"about": "These are for the first supercell, and the charges that came out stable, except those whose energy is only an estimate. Each functional relaxes from the last one's structure, and stops once it's predicted to gain under 8 meV more (16 in r²SCAN, after its first step), so distances may be a few hundredths of an Å off its own minimum, or still the last one's. One k-point can split bonds that should be equal, by as much as 6% for a soft centre in a narrow gap, and so a splitting of that size doesn't show a real distortion. A guest's move off its site may be false too. Orbitals are Kohn–Sham ones at the supercell's one k-point, which misses the band edges, and count from that functional's own valence-band top with no correction for the cell's charge, so they aren't transition levels. The nearest atoms needn't all be bonded.", "host_band_edges_on_r²SCAN's_structure_with_the_mean_potentials_aligned": {"r²SCAN": {"valence_band_top_eV": 0.0, "conduction_band_bottom_eV": 1.86}, "HSE06": {"valence_band_top_eV": -0.34, "conduction_band_bottom_eV": 2.08}}, "host_static_permittivity_in_r²SCAN_principal_values": [9.5, 9.5, 9.5], "r²SCAN": {"moments_and_shares": "within VASP's atomic spheres", "nearest_atoms_of_the_replaced_atom_Å": {"Se": [2.45, 2.45, 2.46, 2.46]}, "by_charge": {"+2": {"nearest_atoms_Å": {"Se": [2.41, 2.41, 2.42, 2.43]}, "guest_off_its_site_Å": 0.0, "largest_move_of_a_host_atom_Å": 0.11, "the_cell's_moment_μB": 1, "moment_on_the_guest_μB": 0.65, "highest_filled_orbital": {"eV": -0.21, "percent_on_the_guest": 35}, "lowest_empty_orbital": {"eV": 0.29, "percent_on_the_guest": 45}}, "+1": {"nearest_atoms_Å": {"Se": [2.44, 2.44, 2.48, 2.49]}, "guest_off_its_site_Å": 0.04, "largest_move_of_a_host_atom_Å": 0.07, "the_cell's_moment_μB": 2, "moment_on_the_guest_μB": 1.3, "highest_filled_orbital": {"eV": 0.09, "percent_on_the_guest": 37}, "lowest_empty_orbital": {"eV": 0.44, "percent_on_the_guest": 39}}, "0": {"nearest_atoms_Å": {"Se": [2.51, 2.51, 2.51, 2.51]}, "guest_off_its_site_Å": 0.04, "largest_move_of_a_host_atom_Å": 0.07, "the_cell's_moment_μB": 3, "moment_on_the_guest_μB": 1.87, "highest_filled_orbital": {"eV": 0.38, "percent_on_the_guest": 34}, "lowest_empty_orbital": {"eV": 1.45, "percent_on_the_guest": 74}}, "-1": {"nearest_atoms_Å": {"Se": [2.48, 2.49, 2.55, 2.55]}, "guest_off_its_site_Å": 0.28, "largest_move_of_a_host_atom_Å": 0.21, "the_cell's_moment_μB": 2, "moment_on_the_guest_μB": 1.43, "highest_filled_orbital": {"eV": 1.33, "percent_on_the_guest": 75}, "lowest_empty_orbital": {"eV": 2.42, "percent_on_the_guest": 72}}}}, "HSE06": {"moments_and_shares": "Hirshfeld's and Voronoi's, in our DFT code", "nearest_atoms_of_the_replaced_atom_Å": {"Se": [2.45, 2.45, 2.46, 2.46]}, "by_charge": {"+1": {"nearest_atoms_Å": {"Se": [2.41, 2.41, 2.46, 2.46]}, "guest_off_its_site_Å": 0.03, "largest_move_of_a_host_atom_Å": 0.08, "the_cell's_moment_μB": 2, "moment_on_the_guest_μB": 1.3, "highest_filled_orbital": {"eV": -0.08, "percent_on_the_guest": 22}, "lowest_empty_orbital": {"eV": 0.92, "percent_on_the_guest": 34}}, "0": {"nearest_atoms_Å": {"Se": [2.49, 2.49, 2.49, 2.49]}, "guest_off_its_site_Å": 0.04, "largest_move_of_a_host_atom_Å": 0.05, "the_cell's_moment_μB": 3, "moment_on_the_guest_μB": 1.96, "highest_filled_orbital": {"eV": 0.23, "percent_on_the_guest": 19}, "lowest_empty_orbital": {"eV": 2.22, "percent_on_the_guest": 60}}, "-1": {"nearest_atoms_Å": {"Se": [2.45, 2.45, 2.52, 2.52]}, "guest_off_its_site_Å": 0.29, "largest_move_of_a_host_atom_Å": 0.19, "the_cell's_moment_μB": 2, "moment_on_the_guest_μB": 1.48, "highest_filled_orbital": {"eV": 1.05, "percent_on_the_guest": 57}, "lowest_empty_orbital": {"eV": 3.24, "percent_on_the_guest": 49}}}}, "DD-RSH-CAM": {"moments_and_shares": "Hirshfeld's and Voronoi's, in our DFT code", "nearest_atoms_of_the_replaced_atom_Å": {"Se": [2.45, 2.45, 2.46, 2.46]}, "by_charge": {"+1": {"nearest_atoms_Å": {"Se": [2.41, 2.41, 2.45, 2.45]}, "guest_off_its_site_Å": 0.02, "largest_move_of_a_host_atom_Å": 0.08, "the_cell's_moment_μB": 2, "moment_on_the_guest_μB": 1.6, "highest_filled_orbital": {"eV": -0.18, "percent_on_the_guest": 14}, "lowest_empty_orbital": {"eV": 1.07, "percent_on_the_guest": 26}}, "0": {"nearest_atoms_Å": {"Se": [2.48, 2.48, 2.48, 2.49]}, "guest_off_its_site_Å": 0.04, "largest_move_of_a_host_atom_Å": 0.04, "the_cell's_moment_μB": 3, "moment_on_the_guest_μB": 2.11, "highest_filled_orbital": {"eV": 0.13, "percent_on_the_guest": 12}, "lowest_empty_orbital": {"eV": 3.0, "percent_on_the_guest": 59}}, "-1": {"nearest_atoms_Å": {"Se": [2.47, 2.47, 2.54, 2.54]}, "guest_off_its_site_Å": 0.3, "largest_move_of_a_host_atom_Å": 0.21, "the_cell's_moment_μB": 2, "moment_on_the_guest_μB": 1.6, "highest_filled_orbital": {"eV": 0.98, "percent_on_the_guest": 53}, "lowest_empty_orbital": {"eV": 4.11, "percent_on_the_guest": 25}}}}}, "structure": {"host": {"relaxed_in": "r²SCAN", "relaxed_by": "our DFT code", "cell": {"a": 5.667}, "sites": [["Zn", "4a", 0, 0, 0], ["Se", "4c", 0.25, 0.25, 0.25]], "starting_structure": "a measured one from the Crystallography Open Database"}, "defect_in_r²SCAN": {"supercell_vectors_Å": [[-8.5, 0.0, 8.5], [0.0, 8.5, 8.5], [-8.5, 8.5, 0.0]], "the_16_nearest_atoms_from_the_guest_by_charge_Å": {"+2": [["Se", 1.4, -1.38, -1.4], ["Se", -1.4, -1.38, 1.4], ["Se", 1.43, 1.32, 1.43], ["Se", -1.44, 1.34, -1.44], ["Zn", 2.86, -2.84, 0.05], ["Zn", 2.86, 2.85, -0.05], ["Zn", 0.05, -2.84, 2.87], ["Zn", -0.05, 2.85, 2.86], ["Zn", -2.87, -2.84, -0.06], ["Zn", -0.06, -2.84, -2.88], ["Zn", -2.87, 2.85, 0.03], ["Zn", 0.03, 2.85, -2.88], ["Zn", -2.88, 0.09, 2.87], ["Zn", 2.87, 0.09, -2.88], ["Zn", 2.89, -0.06, 2.89], ["Zn", -2.89, -0.06, -2.9]], "+1": [["Se", 1.38, -1.44, -1.41], ["Se", -1.4, -1.44, 1.39], ["Se", 1.41, 1.47, 1.42], ["Se", -1.42, 1.46, -1.43], ["Zn", 2.82, 0.08, -2.84], ["Zn", -2.84, 0.08, 2.82], ["Zn", 2.85, -2.83, 0.04], ["Zn", 2.84, 0.03, 2.84], ["Zn", 0.04, -2.83, 2.86], ["Zn", -2.86, -2.83, -0.06], ["Zn", -2.85, 0.04, -2.85], ["Zn", -0.06, -2.83, -2.87], ["Zn", 2.84, 2.91, -0.03], ["Zn", -2.85, 2.9, 0.01], ["Zn", -0.03, 2.91, 2.84], ["Zn", 0.01, 2.91, -2.86]], "0": [["Se", 1.45, -1.43, -1.46], ["Se", -1.46, -1.43, 1.45], ["Se", 1.44, 1.47, 1.44], ["Se", -1.44, 1.47, -1.44], ["Zn", 2.85, -2.81, 0.0], ["Zn", 0.0, -2.81, 2.85], ["Zn", -0.01, -2.81, -2.85], ["Zn", -2.85, -2.81, -0.01], ["Zn", 2.84, 0.04, 2.84], ["Zn", 2.84, 0.05, -2.85], ["Zn", -2.85, 0.05, 2.84], ["Zn", -2.84, 0.04, -2.84], ["Zn", -0.01, 2.88, 2.83], ["Zn", 2.83, 2.88, -0.01], ["Zn", 0.0, 2.87, -2.84], ["Zn", -2.84, 2.87, 0.0]], "-1": [["Se", 1.56, 1.14, 1.56], ["Se", -1.55, 1.16, -1.56], ["Se", 1.38, -1.65, -1.37], ["Se", -1.37, -1.65, 1.38], ["Zn", -2.84, 2.54, -0.04], ["Zn", 2.85, 2.53, 0.05], ["Zn", 0.05, 2.53, 2.85], ["Zn", -0.04, 2.54, -2.85], ["Zn", -2.8, -0.3, 2.81], ["Zn", 2.81, -0.3, -2.8], ["Zn", -2.89, -0.31, -2.89], ["Zn", 2.9, -0.31, 2.9], ["Zn", -2.79, -3.06, 0.03], ["Zn", 0.04, -3.06, -2.79], ["Zn", -0.02, -3.06, 2.8], ["Zn", 2.8, -3.06, -0.03]]}}}, "notes": {"on all the methods": ["Charges from +3 to −3 were calculated, in a supercell of 54 atoms whose images lie 12.0 Å apart. There, at one mean-value k-point, away from Γ, VASP relaxed 67 defect structures with PBEsol, and then, with r²SCAN, the best at each charge that the defect held. A relaxation stops, often at its first step in the second functional, once it is predicted to gain under 4 meV more in the first or 8 meV in the second (16 after its first step), and that gain is counted. One that runs out of steps may have up to 50 meV left. The size correction (after Kumagai and Oba) uses a static permittivity of 9.5. Of the structures in PBEsol, 32 began from random distortions, at charges of +3, +2, +1, 0, −1 and −2. Where PBEsol left other forms near the best there, the lowest few were relaxed in r²SCAN too. Last, two in PBEsol began from the best structure of a nearby charge. That stage, with its finds carried to nearby charges, lowered the first supercell's own state by 0.15 eV at −2.", "Only the nearest neighbours are listed, so longer bonds may be left out.", "Every value leaves out spin–orbit coupling, which in r²SCAN narrows the host's gap by 0.12 eV (7%).", "The host was relaxed with its symmetry kept. On a coarser k-mesh that both codes took, VASP's gap with the supercell's PAW files differs from our DFT code's in HSE06 by −0.020 eV (−0.8%), and in DD-RSH-CAM by −0.033 eV (−1.1%).", "DD-RSH-CAM's share of exact exchange comes from the electronic permittivity in r²SCAN, and wasn't made self-consistent. Fitted to the screening in the random-phase approximation on r²SCAN's bands, its inverse range is 1.23 Å⁻¹.", "The search can still miss a lower structure. In 91 settled defects of a random sample, twelve further random starting structures at each charge that they held lowered the least energy at some Fermi level by over 0.1 eV in 11, in r²SCAN's first supercell. The median of those falls was 0.4 eV (17% of the gap), and the largest 1.9 eV. Counting unstable charges too, 27 of 424 states fell by over 0.1 eV. This record's values include no such further random structures.", "At a charge of −2, the stage with random starts replaced the search's earlier state, for a gain of under 0.5 eV. That earlier state didn't go on to any larger supercell or hybrid, where it could be the lower. ", "To scale any error here, 0.1 eV is 4.1% of this crystal's gap in HSE06. The tests and other runs of ours that the methods' notes cite mostly used earlier builds of the programs."], "on r²SCAN": ["Aligned by the mean electrostatic potential, HSE06's valence-band top lies 0.34 eV below r²SCAN's, and its conduction-band bottom 0.22 eV above r²SCAN's, whose gap is 1.86 eV with the supercell's settings. Unless it is said below, a deep level stays put while those edges move, so its depth changes by that edge's shift.", "With r²SCAN, VASP also relaxed the states that are stable or nearly so in a larger supercell, of 128 atoms whose images lie 16.0 Å apart, and corrected them likewise. That changed their energies by +0.05 eV at +2, +0.08 eV at +1, +0.01 eV at 0 and +0.04 eV at −1. The results include those changes, while the structures and the relaxation that follows a capture are the first cell's. Any other charge takes the change of the nearest one that was repeated. Counting from the valence-band top, the first cell alone gave (+2/+1) at 0.07 eV; (+1/0) at 0.60 eV; (0/−1) at 1.88 eV.", "At a charge of +1, with two unpaired electrons and 74% of the atoms' spin on one Rh, it has 4 Se at 2.44 to 2.49 Å, where Zn had 4 Se at 2.45 Å. At a charge of 0, with three unpaired electrons and 75% of the atoms' spin on one Rh, it has 4 Se at 2.51 Å, where Zn had 4 Se at 2.45 Å. At a charge of +2, with one unpaired electron and 72% of the atoms' spin on one Rh, it has 4 Se at 2.42 Å, where Zn had 4 Se at 2.45 Å. At a charge of −1, with two unpaired electrons and 83% of the atoms' spin on one Rh, it has 4 Se at 2.48 to 2.55 Å, where Zn had 4 Se at 2.45 Å, and lies 0.3 Å off the site.", "At a charge of +1 the defect can capture an electron from the conduction-band bottom, which frees 1.90 eV. The atoms then move, by 1.9 amu^½ Å in mass-weighted distance, and give 0.20 eV to phonons, so the emission peaks at 1.70 eV. Of that relaxation, 0.08 eV is the correction for the cell's size, mostly for the ions' polarisation beyond it. The motion and its forces are only those within the cell. By the forces that set off that motion, the phonons' mean energy is 24 meV, and so the Huang–Rhys factor is 8.5. That makes the band 0.16 eV wide at half its height in the cold, and 0.25 eV at 300 K. The two states' parabolas cross 3.6 eV up, which is the classical barrier to capture without light. Any error in HSE06's gap passes into these energies. Stiff modes rule the phonons' mean energy, so the Huang–Rhys factor is a lower bound. This isn't the light of a transition within Rh's own d or f shells, which wasn't calculated. In our tests of an earlier version of this method in GaN, emission peaks were 0.15 to 0.9 eV too low, or 4 to 26% of its gap.", "Where Rh has a partly filled d or f shell, its levels are less sure, since r²SCAN misplaces such a shell. That near the valence-band top, and at so high a charge, (+2/+1) may not lie in the gap at all, given the error of the correction for the cell's size.", "With the Fermi level at the valence-band top, the formation energy is 9.68 eV at a charge of −3. By these runs that charge is never stable, and in a larger cell the defect may not keep it.", "At a charge of +3, where it isn't stable, the last carriers may be the band's own, which only so small a cell holds near the defect. The size correction reaches 1.6 eV in the first supercell, so the energy at a charge of +3 is less sure. The level (+2/+1) lies inside r²SCAN's own valence band, and would leave the gap if it moved with that edge to HSE06's. HSE06 often makes so wide a gap too narrow, by a few tenths of an eV or, in the widest, by over 2 eV, so levels may lie further from one edge or both than is given, and one just inside the true gap may be missed. The edges' error also passes into the formation energies of charged states, and of those with a shallow or localised carrier.", "The chemical potentials rest on energies at 0 K in r²SCAN, by our DFT code, of the elements, the host and any competing phases, each relaxed within its symmetry and searched for lower magnetic states in small cells. Those phases were picked from lists of known and predicted crystals by earlier calculations and learned potentials' estimates, so one may have been missed. Unmeasured cells that seem to be only the host with a little of the guest weren't counted.", "The potentials depend on a compound of which our lists have no measured structure. If it isn't really so stable, the defect would usually cost less."], "on HSE06": ["Our DFT code then relaxed the perfect cell and eight of the defect's structures in HSE06, on the same lattice. The perfect cell's atoms hardly moved. The valence-band top is the perfect cell's highest level, moved by HSE06's step from its k-point to the true top, and the gap of 2.4 eV is HSE06's by our DFT code.", "At each structure's end our DFT code searched for a lower electronic state, with the net spin free. The atoms were held in that search, so it can miss a state that is lower only once they have moved. For the states that count it found none more than 0.03 eV lower.", "With r²SCAN, VASP also relaxed the states that are stable or nearly so in a larger supercell, of 128 atoms whose images lie 16.0 Å apart, and corrected them likewise. That changed their energies by +0.05 eV at +2, +0.08 eV at +1, +0.01 eV at 0 and +0.04 eV at −1. HSE06 wasn't run in that cell, and its energies at those charges are given the same changes. Any other charge takes the change of the nearest one that was repeated.", "As the Fermi level rises through the gap, the defect's charge goes from +1 to 0, then −1. (+1/0) lies 0.27 eV above the valence-band top and 2.15 eV below the conduction-band bottom. (0/−1) lies 1.85 eV above the valence-band top and 0.57 eV below the conduction-band bottom.", "Counting from the valence-band top, the study from r²SCAN's energies, in the same gap, has (+2/+1) at 0.11 eV; (+1/0) at 0.52 eV; (0/−1) at 1.92 eV.", "At a charge of +1, with two unpaired electrons and 63% of the atoms' spin on one Rh, it has 4 Se at 2.41 to 2.46 Å, where Zn had 4 Se at 2.45 Å. At a charge of 0, with three unpaired electrons and 65% of the atoms' spin on one Rh, it has 4 Se at 2.49 Å, where Zn had 4 Se at 2.45 Å. At a charge of −1, with two unpaired electrons and 74% of the atoms' spin on one Rh, it has 4 Se at 2.45 to 2.52 Å, where Zn had 4 Se at 2.45 Å, and lies 0.3 Å off the site.", "The defect's own relaxation in HSE06 gained 0.05 eV at +3, 0.03 eV at +2, 0.02 eV at +1, 0.01 eV at 0, 0.01 eV at −1, 0.01 eV at −2 and 0.02 eV at −3.", "At a charge of −1 the defect can capture a hole from the valence-band top, which frees 1.85 eV. The atoms then move, by 5.1 amu^½ Å in mass-weighted distance, and give 0.40 eV to phonons, so the emission peaks at 1.46 eV. Of that relaxation, 0.09 eV is the correction for the cell's size, mostly for the ions' polarisation beyond it. The motion and its forces are only those within the cell. By the forces that set off that motion, the phonons' mean energy is 17 meV, and so the Huang–Rhys factor is 23. That makes the band 0.20 eV wide at half its height in the cold, and 0.34 eV at 300 K. The two states' parabolas cross 1.3 eV up, which is the classical barrier to capture without light. Any error in HSE06's gap passes into these energies. Stiff modes rule the phonons' mean energy, so the Huang–Rhys factor is a lower bound. This isn't the light of a transition within Rh's own d or f shells, which wasn't calculated. This hybrid's light, as it's calculated here, wasn't checked against measurement.", "Where Rh has a partly filled d or f shell, its levels are less sure, since its starting structures and spins come from semilocal functionals, and a hybrid too can misplace such a shell.", "HSE06 often makes so wide a gap too narrow, by a few tenths of an eV or, in the widest, by over 2 eV, so levels may lie further from one edge or both than is given, and one just inside the true gap may be missed."], "on DD-RSH-CAM": ["Our DFT code then relaxed the perfect cell and eight of the defect's structures in DD-RSH-CAM, on the same lattice. The perfect cell's atoms hardly moved. The valence-band top is the perfect cell's highest level, moved by DD-RSH-CAM's step from its k-point to the true top, and the gap of 3.1 eV is DD-RSH-CAM's by our DFT code. DD-RSH-CAM's share of exact exchange falls from 100% at short range to 16% at long range, which is the inverse of the crystal's electronic permittivity, and is half way between at 0.4 Å.", "At each structure's end our DFT code searched for a lower electronic state, with the net spin free. The atoms were held in that search, so it can miss a state that is lower only once they have moved. For the states that count it found none more than 0.03 eV lower.", "With r²SCAN, VASP also relaxed the states that are stable or nearly so in a larger supercell, of 128 atoms whose images lie 16.0 Å apart, and corrected them likewise. That changed their energies by +0.05 eV at +2, +0.08 eV at +1, +0.01 eV at 0 and +0.04 eV at −1. DD-RSH-CAM wasn't run in that cell, and its energies at those charges are given the same changes. Any other charge takes the change of the nearest one that was repeated.", "As the Fermi level rises through the gap, the defect's charge goes from +1 to 0, then −1. (+1/0) lies 0.28 eV above the valence-band top and 2.80 eV below the conduction-band bottom. (0/−1) lies 2.22 eV above the valence-band top and 0.86 eV below the conduction-band bottom.", "Counting from the valence-band top, the study from r²SCAN's energies, in HSE06's gap of 2.4 eV, has (+2/+1) at 0.11 eV; (+1/0) at 0.52 eV; (0/−1) at 1.92 eV. That puts (+2/+1) 2.31 eV, (+1/0) 1.90 eV and (0/−1) 0.50 eV below HSE06's conduction-band bottom.", "At a charge of +1, with two unpaired electrons and 74% of the atoms' spin on one Rh, it has 4 Se at 2.41 to 2.45 Å, where Zn had 4 Se at 2.45 Å. At a charge of 0, with three unpaired electrons and 70% of the atoms' spin on one Rh, it has 4 Se at 2.48 Å, where Zn had 4 Se at 2.45 Å. At a charge of −1, with two unpaired electrons and 80% of the atoms' spin on one Rh, it has 4 Se at 2.47 to 2.54 Å, where Zn had 4 Se at 2.45 Å, and lies 0.3 Å off the site.", "The defect's own relaxation in DD-RSH-CAM gained 0.10 eV at +3, 0.05 eV at +2, 0.01 eV at +1, 0.01 eV at 0, 0.01 eV at −1, 0.03 eV at −2 and 0.04 eV at −3.", "At a charge of −1 the defect can capture a hole from the valence-band top, which frees 2.22 eV. The atoms then move, by 5.2 amu^½ Å in mass-weighted distance, and give 0.40 eV to phonons, so the emission peaks at 1.83 eV. Of that relaxation, 0.10 eV is the correction for the cell's size, mostly for the ions' polarisation beyond it. The motion and its forces are only those within the cell. By the forces that set off that motion, the phonons' mean energy is 18 meV, and so the Huang–Rhys factor is 22. That makes the band 0.20 eV wide at half its height in the cold, and 0.34 eV at 300 K. The two states' parabolas cross 2.1 eV up, which is the classical barrier to capture without light. Any error in DD-RSH-CAM's gap passes into these energies. Stiff modes rule the phonons' mean energy, so the Huang–Rhys factor is a lower bound. This isn't the light of a transition within Rh's own d or f shells, which wasn't calculated. This hybrid's light, as it's calculated here, wasn't checked against measurement.", "Where Rh has a partly filled d or f shell, its levels are less sure, since its starting structures and spins come from semilocal functionals, and a hybrid too can misplace such a shell."]}, "run_times": ["HSE06 single point, with a search for lower states, in our DFT code (54 atoms): 14 s on one H200.", "HSE06 relaxation, with a search for lower states, in our DFT code (54 atoms): 19 s on one H200.", "HSE06 band edges of the host in our DFT code (2 atoms): 6 s on 16 vCPUs (AMD EPYC).", "HSE06 relaxation, with a search for lower states, in our DFT code, 8 runs (54 atoms): 499 to 2,191 s each on 8 vCPUs (AMD EPYC, Intel Xeon).", "DD-RSH-CAM single point, with a search for lower states, in our DFT code (54 atoms): 23 s on one H100.", "DD-RSH-CAM relaxation, with a search for lower states, in our DFT code (54 atoms): 20 s on one H100.", "DD-RSH-CAM band edges of the host in our DFT code (2 atoms): 9 s on 16 vCPUs (AMD EPYC).", "DD-RSH-CAM relaxation, with a search for lower states, in our DFT code, 8 runs (54 atoms): 775 to 2,663 s each on 8 vCPUs (AMD EPYC, Intel Xeon).", "HSE06 single point, with a search for lower states, in our DFT code (54 atoms): 282 s on 8 vCPUs (AMD EPYC).", "DD-RSH-CAM single point, with a search for lower states, in our DFT code (54 atoms): 1,115 s on 8 vCPUs (Intel Xeon).", "HSE06 single point of a reference in our DFT code, 2 runs (1 to 2 atoms): 16 to 20 s each on 8 vCPUs (AMD EPYC).", "r²SCAN single point, with a search for lower states, in our DFT code, 5 runs (54 atoms): 35 to 328 s each on 8 vCPUs (AMD EPYC, Intel Xeon).", "r²SCAN single point of a reference in our DFT code, 2 runs (1 to 2 atoms): 4 to 5 s each on 8 vCPUs (AMD EPYC)."]}